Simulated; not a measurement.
{"series": "Cl between the atoms in diamond, at each charge, as a scatterer of heat", "what_changes": "the charge", "about": "These values are gathered from the members' own records, and the series may have further members that aren't given here. A pair of members is compared in the methods that have both. The methods disagree on it if two put it in opposite orders, each by more than any stated margin, and it's otherwise too close to tell if one is within that margin. Signs are counted likewise. A percentage is null where the mean size is within the margin. Agreement between methods doesn't show that they're right.", "quantities": [{"quantity": "the thermal resistivity that 1e20 defects per cm³ add at 300 K, in m K/kW", "methods_and_checks": ["Each value is from VASP's force constants in that method, our T-matrix for one defect, and phono3py's Boltzmann equation, with our own sum over the three lowest branches. HSE06 and PBEsol take part of their force constants from r²SCAN, so the three aren't independent. Scattering by free carriers is left out, and for dopants that give them the measured added resistivity is typically four times r²SCAN's. For other impurities r²SCAN's is typically off by a factor of 1.6, either way. Both missed our pass mark of 1.5. Defects nearly always lower the conductivity, so the tally of signs says little here."], "members": [{"member": "a charge of +1", "r²SCAN": 1.87, "HSE06": 1.51, "PBEsol": 1.81}, {"member": "a charge of −1", "r²SCAN": 1.42, "HSE06": 1.25, "PBEsol": 1.42}], "agreement": {"all methods": {"on_each_member's_sign": {"agree": 2, "disagree": 0}, "on_each_pair's_order": {"agree": 1, "disagree": 0}}, "HSE06 against r²SCAN": {"on_each_member's_sign": {"agree": 2, "disagree": 0}, "on_each_pair's_order": {"agree": 1, "disagree": 0}, "mean_difference": -0.265, "mean_absolute_difference_as_percent_of_the_mean_size": 16.1, "mean_absolute_difference_in_changes_between_members_as_percent_of_their_mean_size": 42.2}, "PBEsol against r²SCAN": {"on_each_member's_sign": {"agree": 2, "disagree": 0}, "on_each_pair's_order": {"agree": 1, "disagree": 0}, "mean_difference": -0.03, "mean_absolute_difference_as_percent_of_the_mean_size": 1.8, "mean_absolute_difference_in_changes_between_members_as_percent_of_their_mean_size": 13.3}}}, {"quantity": "the fall in the conductivity, as a mean over directions, at 300 K with 1e20 defects per cm³, in per cent", "methods_and_checks": ["Each value is from VASP's force constants in that method, our T-matrix for one defect, and phono3py's Boltzmann equation, with our own sum over the three lowest branches. HSE06 and PBEsol take part of their force constants from r²SCAN, so the three aren't independent. Scattering by free carriers is left out, and for dopants that give them the measured added resistivity is typically four times r²SCAN's. For other impurities r²SCAN's is typically off by a factor of 1.6, either way. Both missed our pass mark of 1.5. Defects nearly always lower the conductivity, so the tally of signs says little here."], "members": [{"member": "a charge of +1", "r²SCAN": 80.8, "HSE06": 79.2, "PBEsol": 80.1}, {"member": "a charge of −1", "r²SCAN": 76.2, "HSE06": 75.8, "PBEsol": 75.9}], "agreement": {"margin": 1.0, "all methods": {"on_each_member's_sign": {"agree": 2, "disagree": 0}, "on_each_pair's_order": {"agree": 1, "disagree": 0}}, "HSE06 against r²SCAN": {"on_each_member's_sign": {"agree": 2, "disagree": 0}, "on_each_pair's_order": {"agree": 1, "disagree": 0}, "mean_difference": -1.0, "mean_absolute_difference_as_percent_of_the_mean_size": 1.3, "mean_absolute_difference_in_changes_between_members_as_percent_of_their_mean_size": 26.1}, "PBEsol against r²SCAN": {"on_each_member's_sign": {"agree": 2, "disagree": 0}, "on_each_pair's_order": {"agree": 1, "disagree": 0}, "mean_difference": -0.5, "mean_absolute_difference_as_percent_of_the_mean_size": 0.6, "mean_absolute_difference_in_changes_between_members_as_percent_of_their_mean_size": 8.7}}}]}